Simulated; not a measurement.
{"formula": "C14H9BrN2", "space_group": "P2_1", "property": "Bader charges", "method": {"name": "r²SCAN+rVV10, with Bader's analysis of the density", "program": "our DFT code", "known_error": "In our tests on over 100 crystals, our DFT code's and VASP's mean charges of an element differed by 0.01 e in the median, and by about 0.3 e at most, in perchlorates, where our DFT code's match a calculation with all the electrons."}, "notes": ["Sites are numbered by element in the order of the structure's list, and are given only where an element's atoms differ by 0.05 e or more.", "A Bader charge is not an oxidation state: in a salt it's usually smaller, and in an alloy it also counts how the atoms share the space.", "Our own script averages the atoms' charges, and gives any maximum of the density on a bond between two like atoms of a non-metal or metalloid to those atoms.", "The remaining notes are on the crystal's structure and ground state.", "In a crystal of molecules, the gap in r²SCAN+rVV10 was typically 35 to 45% narrower than by G₀W₀ in our tests."], "structure": {"cell": {"a": 9.373, "b": 4.894, "c": 12.175, "beta": 105.65}, "sites": [["C", "2a", 0.0299, 0, 0.3806], ["C", "2a", 0.0422, 0.2519, 0.8224], ["C", "2a", 0.0864, 0.1164, 0.9284], ["C", "2a", 0.1007, 0.0722, 0.2944], ["C", "2a", 0.1104, 0.1791, 0.7353], ["C", "2a", 0.1933, 0.9176, 0.9472], ["C", "2a", 0.216, 0.2855, 0.3137], ["C", "2a", 0.2192, 0.9723, 0.7549], ["C", "2a", 0.2569, 0.4379, 0.415], ["C", "2a", 0.2587, 0.8477, 0.8597], ["C", "2a", 0.2876, 0.3397, 0.2288], ["C", "2a", 0.3654, 0.6387, 0.4299], ["C", "2a", 0.395, 0.541, 0.244], ["C", "2a", 0.4346, 0.692, 0.3445], ["H", "2a", 0.0353, 0.1699, 0.9954], ["H", "2a", 0.0593, 0.1021, 0.463], ["H", "2a", 0.2045, 0.4022, 0.483], ["H", "2a", 0.2263, 0.8135, 0.0288], ["H", "2a", 0.2579, 0.2213, 0.1509], ["H", "2a", 0.27, 0.9199, 0.6877], ["H", "2a", 0.396, 0.7559, 0.5084], ["H", "2a", 0.4492, 0.5785, 0.1771], ["H", "2a", 0.4818, 0.3503, 0.6442], ["N", "2a", 0.0632, 0.9479, 0.1943], ["N", "2a", 0.0723, 0.3106, 0.6333], ["Br", "2a", 0.406, 0.5714, 0.8921]], "relaxed_in": "r²SCAN+rVV10", "starting_structure": "a measured one from the Crystallography Open Database"}, "values": {"mean_charges_e": {"C": 0.14, "H": 0.08, "N": -1.27, "Br": -0.08}, "charges_of_unlike_sites_e": {"C1": 0.6, "C2": 0.54, "C3": -0.02, "C4": 0.61, "C5": 0.51, "C6": 0.0, "C7": -0.02, "C8": 0.03, "C9": -0.06, "C10": -0.12, "C11": -0.03, "C12": -0.04, "C13": -0.04, "C14": -0.04, "H1": 0.1, "H2": 0.12, "H3": 0.08, "H4": 0.09, "H5": 0.08, "H6": 0.09, "H7": 0.05, "H8": 0.05, "H9": 0.06}, "mean_basin_volumes_Å3": {"C": 10.2, "H": 6.5, "N": 15.4, "Br": 34.1}}, "ground_state": {"method": "r²SCAN+rVV10", "program": "our DFT code", "energy_above_hull_meV_per_atom": 266, "magnetic_order": "none"}, "notes_on_the_results": {"notes": ["The remaining notes are on the crystal's structure and ground state.", "Its volume ends 6% smaller than in the measured structure from which it began. The calculation leaves out thermal and zero-point expansion."]}, "run_times": {"this_property": ["Our DFT code, r²SCAN+rVV10 single point with Bader charges (52 atoms, 72 k-points): 32 s on 16 vCPUs (AMD EPYC)."]}}